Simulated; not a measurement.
{"formula": "Mg5TiIr6", "space_group": "Immm", "property": "electric field gradients and quadrupole couplings", "method": {"name": "r²SCAN", "program": "dft", "known_error": "These runs use's own PAW data, which differ from the ground state's."}, "notes": ["The gradients are for atoms at rest. Vzz is the tensor's principal value of largest size. A coupling is the size of eQVzz/h, for the isotope's tabulated quadrupole moment Q (Stone, IAEA, INDC(NDS)-0833, 2021). A site's number counts its element's sites in the structure's order.", "Spin–orbit coupling is left out, which can move the gradients at and beside Ir. In our tests it moved some heavy elements' by next to nothing, and Bi's in Bi₂Se₃ by over half."], "caution": "Some of these results are doubtful; see the notes after them.", "values": {"sites": {"Mg1": {"Vzz_1e21_V_per_m2": 0.57, "asymmetry": 0.71, "isotope": "25Mg", "quadrupole_coupling_size_MHz": 2.74, "highest_NQR_line_MHz": 0.761}, "Mg2": {"Vzz_1e21_V_per_m2": -0.31, "asymmetry": 0.52, "isotope": "25Mg", "quadrupole_coupling_size_MHz": 1.48, "highest_NQR_line_MHz": 0.424}, "Mg3": {"Vzz_1e21_V_per_m2": 0.1, "asymmetry": 0.93, "isotope": "25Mg", "quadrupole_coupling_size_MHz": 0.461, "highest_NQR_line_MHz": 0.123}, "Ti": {"Vzz_1e21_V_per_m2": 0.48, "asymmetry": 0.64, "isotope": "49Ti", "quadrupole_coupling_size_MHz": 2.86, "highest_NQR_line_MHz": 0.585}, "Ir1": {"Vzz_1e21_V_per_m2": -5.26, "asymmetry": 0.08, "Vzz_axis": "along c", "isotope": "191Ir", "quadrupole_coupling_size_MHz": 104, "highest_NQR_line_MHz": 51.9}, "Ir2": {"Vzz_1e21_V_per_m2": 4.94, "asymmetry": 0.44, "Vzz_axis": "at 13° to its shortest bond (to Ti)", "isotope": "191Ir", "quadrupole_coupling_size_MHz": 97.4, "highest_NQR_line_MHz": 50.2}}}, "structure": {"cell": {"a": 4.359, "b": 6.19, "c": 13.064}, "sites": [["Mg", "2a", 0, 0, 0], ["Mg", "4i", 0, 0, 0.3302], ["Mg", "4j", 0.5, 0, 0.1664], ["Ti", "2d", 0.5, 0, 0.5], ["Ir", "4h", 0, 0.243, 0.5], ["Ir", "8l", 0, 0.254, 0.1635]], "relaxed_in": "r²SCAN", "starting_structure": "a calculated one from the Alexandria database"}, "ground_state": {"method": "r²SCAN", "program": "dft", "energy_above_hull_meV_per_atom": 40, "magnetic_order": "none"}, "notes_on_the_results": {"notes": ["At Ir2, a coarser mesh of k-points changes the gradient by 9%.", "By Löwdin's projections in the DFT code, Ir1's d orbitals hold 8.40 electrons, and dxy + dx²−y² − (dxz + dyz)/2 − dz² is −0.11, with z along the axis of Vzz; Ir2's d orbitals hold 8.49 electrons, and dxy + dx²−y² − (dxz + dyz)/2 − dz² is +0.11, with z along the axis of Vzz. These counts move charge from anions to cations, so they compare only between sites with like neighbours, and to about 0.03 electron. A positive imbalance makes Vzz more positive, but uneven p orbitals, which aren't counted, often outweigh it.", "The gradient at Ir1 and Ir2 is less sure than the known error says.", "At Mg1, Mg2, Mg3 and Ti, a coarser mesh of k-points may change the gradient by up to a quarter, or by 0.04 × 10²¹ V/m² where it is small.", "Where the asymmetry is near 1, Vzz's sign and axis say little."]}, "run_times": {"this_property": ["r²SCAN single point with electric field gradients (12 atoms, 1,125 k-points): 2.4 min on 4 vCPUs (Intel Xeon).", "r²SCAN single point with electric field gradients on a coarser k-mesh as a check (12 atoms, 480 k-points): 42 s on 4 vCPUs (Intel Xeon).", "r²SCAN single point (12 atoms, 480 k-points): 24 s on 4 vCPUs (AMD EPYC).", "Together these used 14 vCPU-minutes."]}}